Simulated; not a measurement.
{"formula": "SiO2", "space_group": "I-42d", "property": "electric field gradients and quadrupole couplings", "method": {"name": "r²SCAN", "program": "dft", "known_error": "In our tests on 74 crystals, 83 quadrupole couplings of various elements lay typically 10% from the measured ones, and within 25% four times in five, though small ones can be far off."}, "notes": ["The gradients are for atoms at rest. Vzz is the tensor's principal value of largest size. A coupling is the size of eQVzz/h, for the isotope's tabulated quadrupole moment Q (Stone, IAEA, INDC(NDS)-0833, 2021).", "The remaining notes are on the crystal's structure and ground state.", "A real form can lie above another if it is made at high pressure or temperature. DFT can also misrank two forms, as r²SCAN puts rutile above anatase, and hcp Co above bcc.", "The gap in r²SCAN is typically 20 to 30% too narrow, by our tests."], "caution": "The crystal's structure or ground state is in some doubt; see the notes after the results.", "values": {"sites": {"Si": {"Vzz_1e21_V_per_m2": -0.054, "asymmetry": 0.0}, "O": {"Vzz_1e21_V_per_m2": 9.11, "asymmetry": 0.17, "Vzz_axis": "at 17° to its shortest bond (to Si)", "isotope": "17O", "quadrupole_coupling_size_MHz": 5.64, "highest_NQR_line_MHz": 1.68}}}, "measured": ["Measured on SiO2 (P41212): field gradient asymmetry 0.125 (for O).", "Measured on SiO2 (P41212): quadrupole coupling 5.3 MHz (for O, for ¹⁷O)."], "structure": {"cell": {"a": 4.949, "c": 7.313}, "sites": [["Si", "4a", 0, 0, 0], ["O", "8d", 0.0977, 0.25, 0.125]], "relaxed_in": "r²SCAN", "starting_structure": "a calculated one from the Materials Project"}, "ground_state": {"method": "r²SCAN", "program": "dft", "energy_above_hull_meV_per_atom": 6, "magnetic_order": "none"}, "notes_on_the_results": {"notes": ["By Löwdin's projections, O's p orbital along the axis of Vzz holds 1.59 electrons, and the two across it 1.82 each on average. These counts move charge from anions to cations, so they compare only between sites with like neighbours, and to about 0.03 electron. They can explain a change of tens of percent in a gradient, but no smaller one.", "The remaining notes are on the crystal's structure and ground state.", "The crystal lies 6 meV per atom above another structure of this formula, a measured one (COD 9005017) in space group P3_221."]}, "run_times": {"this_property": ["r²SCAN single point with electric field gradients (6 atoms, 432 k-points): 3 s on 4 vCPUs (AMD EPYC).", "r²SCAN single point (6 atoms, 432 k-points): 4 s on 4 vCPUs (AMD EPYC).", "Together these used 28 vCPU-seconds."]}}